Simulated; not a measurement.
{"formula": "Sr3CrV2O9", "space_group": "P-3m1", "property": "plasma frequency and Fermi velocity", "method": {"name": "r²SCAN+U (U = 1 eV on Cr and 1 eV on V)", "program": "The DFT code and BoltzTraP2 26.3.1", "known_error": "In our tests on 28 metals, its plasma frequencies missed the measured ones by 13% in the median and were mostly too high, most of all in the magnets Fe and FeSn, at 1.7 and 2.6 times the measured."}, "notes": ["BoltzTraP2 interpolated the bands from 2414 irreducible k-points. The sums over the Fermi surface are at 300 K, without spin–orbit coupling, averaged over magnetic domains. The plasma frequency is Drude's, unscreened. All electrons are taken to have one mean free path λ, which isn't calculated. Correlations that make electrons heavier are left out.", "These figures depend on the U, and this method can leave a real Mott insulator metallic.", "These are the figures of the magnetic order that is given, and can change much with that order.", "The remaining notes are on the crystal's structure and ground state.", "r²SCAN+U can choose the wrong magnetic order, or give one to a crystal that really has none."], "caution": "The crystal's structure or ground state is in some doubt; see the notes after the results.", "structure": {"cell": {"a": 5.429, "c": 6.656}, "sites": [["Sr", "1a", 0, 0, 0], ["Sr", "2d", "1/3", "2/3", 0.3328], ["Cr", "1b", 0, 0, 0.5], ["V", "2d", "1/3", "2/3", 0.8287], ["O", "3e", 0.5, 0, 0], ["O", "6i", 0.1698, 0.8302, 0.6716]], "relaxed_in": "r²SCAN+U (U = 1 eV on Cr and 1 eV on V)", "starting_structure": "a calculated one from the Alexandria database"}, "values": {"plasma_frequency_eV": 2.01, "rms_fermi_velocity_1e5_m_per_s": 2.99, "resistivity_times_mean_free_path_1e-16_ohm_m2": 38.8, "lowest_plasma_frequency_eV": 1.71, "highest_plasma_frequency_eV": 2.15, "resistivity_times_mean_free_path_along_best_axis_1e-16_ohm_m2": 34.7, "resistivity_times_mean_free_path_along_worst_axis_1e-16_ohm_m2": 50.6, "spin_polarisation_of_current_percent": -100}, "ground_state": {"method": "r²SCAN+U", "program": "dft", "energy_above_hull_meV_per_atom": 40, "magnetic_order": "ferrimagnetic"}, "notes_on_the_results": {"notes": ["The plasma frequency is 2.15 eV in the ab plane and 1.71 along c, with a root mean square of 2.01.", "The resistivity times λ is 34.7 × 10⁻¹⁶ Ω m² in the ab plane and 50.6 along c, with a harmonic mean of 38.8.", "The mean plasma frequency is 0.00 eV for the majority spin and 2.01 eV for the minority spin, which add in squares. In these sums the two spins have 0.00 and 0.20 states per eV and atom. With one relaxation time, the current's spin polarisation is 100%, in favour of the minority spin.", "The remaining notes are on the crystal's structure and ground state.", "The crystal comes out as a metal with its U, which suits insulators: a U favours moments, and an order of charges or orbitals that would open a gap can be missed."]}, "run_times": {"this_property": ["r²SCAN+U single point with band energies, 11 runs (15 atoms, 576 k-points, spin-polarised): from 31 s (bands at 134 k-points) to 75 s (bands at 604 k-points) on 16 vCPUs (AMD EPYC), summing to 9.3 min.", "BoltzTraP2, band interpolation and Boltzmann transport, 4 runs (15 atoms, 4 bands): from 3 s (134 irreducible k-points) to 33 s (2,414 irreducible k-points) on 4 vCPUs (AMD EPYC), summing to 44 s.", "Together these used 2.5 vCPU-hours."]}}